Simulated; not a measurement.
{"formula": "C12H6N2O4Pb", "space_group": "Pmn2_1", "property": "electronic permittivity and Born charges", "method": {"name": "HSE06 perturbation theory, with the ions held, on the structure from r²SCAN+rVV10", "program": "dft", "known_error": "In our tests of HSE06 on 19 crystals without moments, the electronic permittivity was typically 2% from the measured one, and at worst 35% too low, but no tested crystal was molecular or hydrogen-bonded."}, "notes": ["The indices and the reflectance, at normal incidence, hold well below the gap and above the vibrations, and the polarisability is by Clausius and Mossotti's relation. A single permittivity is a mean over directions, and the single index and the reflectance follow from the mean electronic permittivity. The principal indices are listed lowest first, and the birefringence is their spread.", "Tensors have x along a and y in the plane of a and b, and a Born tensor is that of the atom at its site's listed position, with a row for each direction of the field. An element's sites are numbered in the structure's order.", "The structure's stability wasn't tested in HSE06.", "The values leave out spin–orbit coupling.", "The remaining notes are on the crystal's structure and ground state.", "The gap in r²SCAN+rVV10 is typically 20 to 30% too narrow, by our tests."], "caution": "The crystal's structure or ground state is in some doubt; see the notes after the results.", "structure": {"cell": {"a": 14.695, "b": 3.862, "c": 9.051}, "sites": [["Pb", "2a", 0, 0.3403, -0.0239], ["C", "4b", 0.0501, 0.1659, 0.3469], ["C", "4b", 0.0999, 1.03, 0.4644], ["C", "4b", 0.164, 0.6849, 0.8513], ["C", "4b", 0.181, 0.3622, 0.2344], ["C", "4b", 0.1933, 0.0681, 0.4646], ["C", "4b", 0.2358, 0.2419, 0.3492], ["O", "4b", 0.1196, 0.805, 0.9626], ["O", "4b", 0.1298, 0.501, 0.7532], ["N", "4b", 0.0912, 0.3227, 0.2318], ["H", "4b", 0.0676, 0.9009, 0.5565], ["H", "4b", 0.2108, 0.5017, 0.1426], ["H", "4b", 0.2332, -0.0284, 0.5559]], "relaxed_in": "r²SCAN+rVV10", "starting_structure": "a measured one from the Crystallography Open Database"}, "values": {"electronic_permittivity": 3.53, "refractive_index": 1.88, "principal_refractive_indices": [1.622, 1.789, 2.18], "birefringence": 0.557, "reflectance_below_the_gap": 0.093, "electronic_polarisability_Å3_per_formula_unit": 28.0, "electronic_permittivity_tensor": [[4.75, 0, 0], [0, 2.63, 0], [0, 0, 3.2]], "born_charges_e": [{"site": "Pb", "mean": 3.38, "tensor": [[4.05, 0, 0], [0, 3.08, -0.51], [0, -0.26, 2.99]]}, {"site": "C1", "mean": 0.4, "tensor": [[0.79, -0.29, 0.3], [0.02, 0.19, -0.06], [-0.21, -0.12, 0.23]]}, {"site": "C2", "mean": -0.41, "tensor": [[-1.03, 0.25, -0.41], [0.08, -0.09, -0.02], [-0.19, 0.07, -0.12]]}, {"site": "C3", "mean": 2.06, "tensor": [[3.33, 0.1, -1.0], [0.23, 0.83, 0.76], [-0.56, 0.97, 2.04]]}, {"site": "C4", "mean": 0.15, "tensor": [[0.04, 0.19, -0.36], [-0.08, 0.12, -0.06], [0.2, -0.13, 0.3]]}, {"site": "C5", "mean": 0.32, "tensor": [[0.73, 0.19, -0.21], [-0.04, 0.03, -0.08], [0.14, -0.06, 0.19]]}, {"site": "C6", "mean": -0.48, "tensor": [[-1.04, -0.34, 0.43], [-0.05, -0.07, 0.18], [-0.21, 0.2, -0.33]]}, {"site": "O1", "mean": -1.96, "tensor": [[-2.64, 0.1, 1.15], [0.13, -1.64, -0.25], [0.89, -0.4, -1.59]]}, {"site": "O2", "mean": -1.47, "tensor": [[-1.72, -0.39, 0.14], [-0.37, -1.03, -0.24], [-0.06, -0.41, -1.66]]}, {"site": "N", "mean": -0.76, "tensor": [[-0.9, -0.06, -0.35], [0.02, -0.36, 0.1], [-0.19, 0, -1.03]]}, {"site": "H1", "mean": 0.16, "tensor": [[0.12, -0.04, 0.11], [-0.05, 0.17, 0.01], [0.08, 0, 0.19]]}, {"site": "H2", "mean": 0.14, "tensor": [[0.13, -0.05, 0.03], [-0.02, 0.15, -0.03], [0.04, -0.02, 0.14]]}, {"site": "H3", "mean": 0.16, "tensor": [[0.16, 0, 0.01], [0.01, 0.16, -0.01], [-0.01, -0.02, 0.15]]}]}, "ground_state": {"method": "r²SCAN+rVV10", "program": "dft", "energy_above_hull_meV_per_atom": 209, "magnetic_order": "none"}, "notes_on_the_results": {"notes": ["The remaining notes are on the crystal's structure and ground state.", "The crystal's relaxation moved far from the starting structure.", "Its volume ends 12% smaller and its cell's c ends 11% shorter than in the measured structure from which it began, which is beyond the usual error."]}, "run_times": {"this_property": ["HSE06 single point (50 atoms, 8 k-points): 37 s on 16 vCPUs (Intel Xeon).", "HSE06 DFPT permittivity and Born charges with their ground state (50 atoms, 8 k-points, further k-points of its own for the field's response): 3.1 min on 32 vCPUs (Intel Xeon).", "Together these used 1.8 vCPU-hours."]}}